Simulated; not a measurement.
{"formula": "AuInSb", "space_group": "P3m1", "property": "Bader charges", "method": {"name": "r²SCAN+rVV10, with Bader's analysis of the density", "program": "our DFT code", "known_error": "In our tests on over 100 crystals, our DFT code's and VASP's mean charges of an element differed by 0.01 e in the median, and by about 0.3 e at most, in perchlorates, where our DFT code's match a calculation with all the electrons."}, "notes": ["A Bader charge is not an oxidation state: in a salt it's usually smaller, and in an alloy it also counts how the atoms share the space.", "Our own script averages the atoms' charges, and gives any maximum of the density on a bond between two like atoms of a non-metal or metalloid to those atoms.", "Electrons between the atoms, as in an electride, count as an atom's unless the density has a maximum there.", "The values leave out spin–orbit coupling."], "caution": "The crystal's structure or ground state is in some doubt; see the notes after the results.", "values": {"mean_charges_e": {"Au": -0.77, "In": 0.61, "Sb": 0.15}, "mean_basin_volumes_Å3": {"Au": 25.1, "In": 21.1, "Sb": 26.5}}, "structure": {"cell": {"a": 4.078, "c": 5.049}, "sites": [["Au", "1a", 0, 0, 0], ["In", "1b", "1/3", "2/3", 0.3013], ["Sb", "1c", "2/3", "1/3", 0.7083]], "relaxed_in": "r²SCAN+rVV10", "starting_structure": "a calculated one from the Alexandria database"}, "ground_state": {"method": "r²SCAN+rVV10", "program": "our DFT code", "energy_above_hull_meV_per_atom": 104, "magnetic_order": "none"}, "notes_on_the_results": {"notes": ["The remaining notes are on the crystal's structure and ground state.", "Another structure of this formula, one built by analogy with a form of AuTlSb, in space group Pna2_1, lies 65 meV per atom below the crystal."]}, "run_times": {"this_property": ["Our DFT code, r²SCAN+rVV10 single point with Bader charges (3 atoms, 3,584 k-points): 53 s on 4 vCPUs (Intel Xeon)."]}}